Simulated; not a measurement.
{"formula": "NaCo2CrF8", "space_group": "Cmmm", "property": "electric field gradients and quadrupole couplings", "method": {"name": "r²SCAN+U (U = 2.3 eV on Co and 1 eV on Cr)", "program": "dft", "known_error": "In our tests on 74 crystals, none a known magnet or with a U, 83 quadrupole couplings lay typically 10% from the measured ones, but small ones can be far off, and in four salts with nearly degenerate d orbitals Fe's Mössbauer splittings were mostly 1.6 to 3 times too large."}, "notes": ["The gradients are for atoms at rest. Vzz is the tensor's principal value of largest size. A coupling is the size of eQVzz/h, for the isotope's tabulated quadrupole moment Q (Stone, IAEA, INDC(NDS)-0833, 2021). A site's number counts its element's sites in the structure's order.", "The gradients are those of the magnetic state, whose order, uneven filling of the orbitals or slight distortion can give a site a gradient or an asymmetry that the structure's symmetry forbids. Where it makes a site's atoms differ, the largest is given. An NQR line leaves out the hyperfine field of that order, which would split it.", "The remaining notes are on the crystal's structure and ground state.", "In our tests on five chlorides and bromides, the gap in r²SCAN with a U was up to 1.5 eV too narrow. We have tested no fluoride, whose gap may be several eV too narrow.", "r²SCAN+U can choose the wrong magnetic order, or give one to a crystal that really has none."], "caution": "Some of these results are doubtful; see the notes after them.", "structure": {"cell": {"a": 6.671, "b": 6.698, "c": 6.404}, "sites": [["Na", "2a", 0, 0, 0], ["Co", "4l", 0, 0.5, 0.2488], ["Cr", "2d", 0, 0, 0.5], ["F", "4i", 0, 0.3175, 0], ["F", "4j", 0, 0.2921, 0.5], ["F", "8o", 0.1968, 0, 0.2837]], "relaxed_in": "r²SCAN+U (U = 2.3 eV on Co and 1 eV on Cr)", "starting_structure": "a calculated one from the Alexandria database"}, "values": {"sites": {"Na": {"Vzz_1e21_V_per_m2": -1.43, "asymmetry": 0.84, "Vzz_axis": "along b (towards a neighbouring F)", "isotope": "23Na", "quadrupole_coupling_size_MHz": 3.6, "highest_NQR_line_MHz": 2.0}, "Co": {"Vzz_1e21_V_per_m2": -9.6, "asymmetry": 0.2, "isotope": "59Co", "quadrupole_coupling_size_MHz": 97.5, "highest_NQR_line_MHz": 20.8}, "Cr": {"Vzz_1e21_V_per_m2": 2.83, "asymmetry": 0.19, "isotope": "53Cr", "quadrupole_coupling_size_MHz": 10.3, "highest_NQR_line_MHz": 5.17}, "F1": {"Vzz_1e21_V_per_m2": 6.79, "asymmetry": 0.61}, "F2": {"Vzz_1e21_V_per_m2": 9.08, "asymmetry": 0.97}, "F3": {"Vzz_1e21_V_per_m2": 10.4, "asymmetry": 0.21}}}, "ground_state": {"method": "r²SCAN+U", "program": "dft", "energy_above_hull_meV_per_atom": 24, "magnetic_order": "antiferromagnetic", "kind_of_order_is_decided_in_this_method": false}, "notes_on_the_results": {"notes": ["Where the asymmetry is near 1, Vzz's sign and axis say little.", "The remaining notes are on the crystal's structure and ground state.", "The magnetic order is undecided, since the lowest states are too close to rank with confidence.", "The gap depends on the order: in r²SCAN+U and on the same k-points, another state, with a net moment of 3.0 μB per formula unit, has a gap that is 0.15 eV wider.", "The electrons with a U may settle in several states, and this is the lowest that a search found in this cell."]}, "run_times": {"this_property": ["r²SCAN+U single point with electric field gradients (24 atoms, 128 k-points, spin-polarised): 41 s on 16 vCPUs (Intel Xeon)."]}}